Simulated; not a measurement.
{"formula": "C4H12Cl4S2Sn", "space_group": "P2_1/c", "property": "Bader charges", "method": {"name": "r²SCAN+rVV10, with Bader's analysis of the density", "program": "our DFT code", "known_error": "In our tests on over 100 crystals, our DFT code's and VASP's mean charges of an element differed by 0.01 e in the median, and by about 0.3 e at most, in perchlorates, where our DFT code's match a calculation with all the electrons."}, "notes": ["A Bader charge is not an oxidation state: in a salt it's usually smaller, and in an alloy it also counts how the atoms share the space.", "Our own script averages the atoms' charges, and gives any maximum of the density on a bond between two like atoms of a non-metal or metalloid to those atoms.", "The values leave out spin–orbit coupling.", "The remaining notes are on the crystal's structure and ground state.", "In a crystal of molecules, the gap in r²SCAN+rVV10 was typically 35 to 45% narrower than by G₀W₀ in our tests."], "values": {"mean_charges_e": {"Sn": 1.98, "C": -0.16, "H": 0.09, "S": 0.0, "Cl": -0.62}, "mean_basin_volumes_Å3": {"Sn": 13.3, "C": 10.5, "H": 6.1, "S": 22.2, "Cl": 32.1}}, "structure": {"cell": {"a": 6.435, "b": 12.407, "c": 8.54, "beta": 117.6}, "sites": [["Sn", "2a", 0, 0, 0], ["C", "4e", 0.1184, 0.2288, 0.6204], ["C", "4e", 0.4533, 0.1335, 0.3536], ["H", "4e", -0.0009, 0.2545, 0.6711], ["H", "4e", 0.0197, 0.1997, 0.4854], ["H", "4e", 0.2366, 0.166, 0.7032], ["H", "4e", 0.3291, 0.1101, 0.401], ["H", "4e", 0.4224, 0.5689, 0.125], ["H", "4e", 0.4547, 0.7074, 0.0831], ["S", "4e", 0.2989, 0.1603, 0.1197], ["Cl", "4e", 0.138, 0.5407, 0.2844], ["Cl", "4e", 0.2898, 0.6225, 0.71]], "relaxed_in": "r²SCAN+rVV10", "starting_structure": "a measured one from the Crystallography Open Database"}, "ground_state": {"method": "r²SCAN+rVV10", "program": "our DFT code", "energy_above_hull_meV_per_atom": 0, "magnetic_order": "none"}, "run_times": {"this_property": ["Our DFT code, r²SCAN+rVV10 single point with Bader charges (46 atoms, 90 k-points): 27 s on 16 vCPUs (AMD EPYC)."]}}